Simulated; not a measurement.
{"formula": "CsNaAg2Cl4", "space_group": "I222", "property": "band gap", "method": {"name": "HSE06, without phonons or spin–orbit coupling, but for the values that name the coupling", "program": "dft", "known_error": "In our tests on 80 compounds of Cu or Ag, HSE06 missed the measured gap by 0.35 eV on average, and was usually too narrow."}, "notes": ["HSE06's band edges were sought on its k-mesh, at points where the ground state's bands lie at or near their edges, and where its own levels pointed to a narrower gap. So a place that symmetry doesn't fix is usually taken from those bands, and is only rough.", "Coordinates of k are in the reciprocal axes of the conventional cell."], "structure": {"cell": {"a": 7.087, "b": 7.644, "c": 8.439}, "sites": [["Cs", "2a", 0, 0, 0], ["Na", "2c", 0, 0, 0.5], ["Ag", "4j", 0, 0.5, 0.175], ["Cl", "8k", 0.2301, 0.1905, 0.3197]], "relaxed_in": "r²SCAN+rVV10", "starting_structure": "a calculated one from the Alexandria database"}, "values": {"band_gap_eV": 3.25, "gap_type": "indirect", "valence_top_at": "zone-boundary point k = (0, 0, 1)", "conduction_bottom_at": "Γ", "least_direct_gap_eV": 4.17, "least_direct_gap_at": "near k = (0, 0, 0.36)", "band_gap_with_spin_orbit_eV": 3.24}, "ground_state": {"method": "r²SCAN+rVV10", "program": "dft", "energy_above_hull_meV_per_atom": 65, "band_gap_eV": 2.35, "magnetic_order": "none"}, "notes_on_the_results": {"notes": ["The gap with spin–orbit coupling is HSE06's, less the 0.01 eV that the coupling takes from the gap in r²SCAN on this structure."]}, "run_times": {"this_property": ["HSE06 single point with band energies (8 atoms, 45 k-points, bands at 2 k-points): 10 s on 16 vCPUs (AMD EPYC).", "r²SCAN single point, 2 runs (8 atoms): 12 s (45 k-points) and 22 s (192 k-points) on 4 vCPUs (Intel Xeon).", "r²SCAN single point with band energies, 2 runs (8 atoms, 45 k-points): 17 s (bands at 16 k-points) and 18 s (bands at 51 k-points) on 4 vCPUs (Intel Xeon).", "r²SCAN+SOC single point with band energies (8 atoms, 45 k-points, with a search for the band edges over many further k-points): 30 s on 16 vCPUs (Intel Xeon).", "Together these used 15 vCPU-minutes.", "Of these, the runs added for a study of the band edges with spin–orbit coupling (methods run: r²SCAN, r²SCAN+SOC) used 13 vCPU-minutes.", "A calculation may also rest on runs that weren't added for it."]}}